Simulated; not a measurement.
{"formula": "BiScMoO6", "space_group": "P-31c", "property": "spin–orbit splittings at the band edges", "method": {"name": "r²SCAN with spin–orbit coupling", "program": "dft", "known_error": "In our tests on 11 semiconductors with no atom heavier than tellurium, r²SCAN's split-off energies were typically 5% under the measured ones (in Carrier and Wei, arXiv:cond-mat/0403409), while its gaps are usually too narrow, and its spin splittings have had only one test against measurement (Sakano et al., arXiv:1205.3005)."}, "notes": ["The bands, and so the gap, were made self-consistent with spin–orbit coupling, with no atom moved.", "The crystal has an inversion, which with time reversal keeps every level twofold, so no band's spins are split.", "The remaining notes are on the crystal's structure and ground state.", "With spin–orbit coupling a gap in r²SCAN is usually too narrow, so it needn't be nearer the real one than the gap without."], "structure": {"cell": {"a": 5.303, "c": 9.745}, "sites": [["Bi", "2b", 0, 0, 0], ["Sc", "2c", "1/3", "2/3", 0.25], ["Mo", "2d", "2/3", "1/3", 0.25], ["O", "12i", 0.0238, 0.3769, 0.6398]], "relaxed_in": "r²SCAN", "starting_structure": "a calculated one from the Alexandria database"}, "values": {"r²SCAN_gap_without_the_coupling_eV": 1.05, "r²SCAN_gap_with_the_coupling_eV": 0.94, "valence_top_at": "Γ", "conduction_bottom_at": "M", "valence_spin_splitting_meV": 0, "valence_spin_splitting_coefficient_α_eV_Å": 0, "conduction_spin_splitting_meV": 0, "conduction_spin_splitting_coefficient_α_eV_Å": 0}, "ground_state": {"method": "r²SCAN", "program": "dft", "energy_above_hull_meV_per_atom": 75, "magnetic_order": "none"}, "notes_on_the_results": {"notes": ["Without the coupling, neither edge is a threefold level that lies clear of the other bands, so no split-off energy is given.", "The remaining notes are on the crystal's structure and ground state.", "At its size, the gap in r²SCAN is typically 20 to 40% too narrow, by our tests, and can be under half the real one."]}, "run_times": {"this_property": ["r²SCAN+SOC single point with band energies (18 atoms, 48 k-points, with a search for the band edges over many further k-points): 18 s on 16 vCPUs (AMD EPYC)."]}}